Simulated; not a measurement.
{"formula": "Mg2ScTi3S8", "space_group": "R-3m", "property": "magnetic ordering temperature, exchange couplings and magnons", "method": {"name": "r²SCAN linear response, with a classical Monte Carlo", "program": "The DFT code and UppASD 6.0.2"}, "notes": ["The spins are turned slightly, with all the electrons free to relax, and the energy is mapped on E = −Σ J e·e over pairs of unit vectors, so a positive J favours parallel spins.", "The Curie–Weiss temperature is much rougher than an ordering temperature, and can have the wrong sign where couplings compete.", "A coupling's neighbours are the number of such pairs that an atom of its first site has, on average.", "The remaining notes are on the crystal's structure and ground state.", "r²SCAN can give a metal moments that are too large, or that the real one lacks, and can choose the wrong order."], "caution": "Some of these results are doubtful; see the notes after them.", "structure": {"cell": {"a": 7.344, "c": 18.288}, "sites": [["Mg", "6c", 0, 0, 0.3728], ["Sc", "3a", 0, 0, 0], ["Ti", "9d", 0.5, 0, 0.5], ["S", "6c", 0, 0, 0.2402], ["S", "18h", 0.1568, 0.8432, 0.089]], "relaxed_in": "r²SCAN", "starting_structure": "a calculated one from the Materials Project"}, "values": {"neel_temperature_K": 85, "mean_field_temperature_K": 158, "curie_weiss_temperature_K": 149, "model_keeps_the_order": true, "magnon_bandwidth_meV": 128, "fastest_magnon_speed_km_per_s": null, "slowest_magnon_speed_km_per_s": null, "mean_spins_with_what_they_induce_μB": {"Ti": 0.99}, "chief_couplings": [{"pair": "Ti–Ti", "distance_Å": 3.67, "neighbours": 4, "spins": "parallel", "J_meV": 9.4}, {"pair": "Ti–Ti", "distance_Å": 6.36, "neighbours": 4, "spins": "parallel", "J_meV": 1.2}, {"pair": "Ti–Ti", "distance_Å": 7.34, "neighbours": 6, "spins": "parallel", "J_meV": -0.29}, {"pair": "Ti–Ti", "distance_Å": 7.43, "neighbours": 2, "spins": "opposed", "J_meV": 0.47}, {"pair": "Ti–Ti", "distance_Å": 7.43, "neighbours": 4, "spins": "opposed", "J_meV": -0.32}]}, "ground_state": {"method": "r²SCAN", "program": "dft", "energy_above_hull_meV_per_atom": 56, "magnetic_order": "antiferromagnetic", "kind_of_order_is_decided_in_this_method": false}, "notes_on_the_results": {"notes": ["In this calculation it has a gap of only 0.06 eV. That is judged on a k-mesh, between whose points so narrow a gap may close.", "All of one atom's couplings add up to: Ti +40.7 meV. In such a sum each counts as positive where it favours this order. The model fades them out between 7 and 14 Å, and each sum is of the faded ones, though the chief couplings are given whole. In the model, parallel spins lie 1.1 meV per spin above this order, with the structure held.", "In the model this order is stable against every small turn, so no spiral, canting or other order lies lower.", "The magnons are from linear spin-wave theory without anisotropy. The highest magnons lie above this calculation's gap of about 0.06 eV, though the theory assumes that they lie far below the electrons' own excitations. So their bandwidth may be far too high.", "The response is on a k-mesh of 196 points, with a smearing of 0.1 eV. The DFT code warned that this smearing is too wide for a gap on that mesh, so the couplings may be far from those at 0 K.", "Moments this small change their size as they turn, which the model leaves out, so the temperatures may be wrong by a factor of two or more.", "With all its spins parallel, the crystal lies 2.3 meV per spin above this order in r²SCAN, which is far more than in the model. The long magnons' speed rests on that energy, so the model's, 2.0 to 5.2 km/s, isn't given as a value.", "The remaining notes are on the crystal's structure and ground state.", "The magnetic order is undecided, since the lowest states are too close to rank with confidence.", "The ground state's bands, in r²SCAN, touch or overlap only slightly, and that functional can close a real gap."]}, "run_times": {"this_property": ["r²SCAN single point (28 atoms, 32 k-points, spin-polarised, light settings): 16 s on 16 vCPUs (Intel Xeon).", "r²SCAN single point with exchange couplings (28 atoms, 196 k-points, spin-polarised): 7.5 min on 16 vCPUs (Intel Xeon).", "UppASD, classical Heisenberg Monte Carlo temperature scan with the model's ground state and spin waves (6 spins and 366 couplings per cell, supercells of some thousands of spins): 2.8 min on 2 vCPUs (AMD EPYC).", "Together these used 2.1 vCPU-hours."]}}